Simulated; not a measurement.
{"formula": "Sr2YMn3O8", "space_group": "P4/mmm", "property": "lattice thermal conductivity", "of": {"temperature_K": 300}, "method": {"name": "the phonons' Boltzmann equation with three-phonon, four-phonon and isotope scattering but none by electrons or spins, and wave-like tunnelling between branches, on forces from r²SCAN+U", "program": "The DFT code, phono3py 4.13 and FourPhonon 1.3, with our own scripts for the force constants", "known_error": "In our test on six metals, against the lattice's part in published calculations that have the electrons' scattering, three came within 15% and three were about 2 to 4 times too high, and four carbides and nitrides that we checked for their high values were 4 to 9 times too high."}, "notes": ["The crystal is taken as perfectly ordered, and any mixing of its elements on one kind of site, as in a solid solution, would usually lower the conductivity, and greatly if their masses differ widely.", "The conductivity is a mean over directions, for the perfect lattice as it is at 0 K, whether or not that survives to this temperature.", "The force constants were fitted to the forces in 38 randomly displaced supercells, without the long-range forces of Born charges, which need a gap.", "The forces are those of the antiferromagnetic state that was calculated, at 0 K. Heat that the spins carry is left out, and so is their scattering of phonons. That scattering would lower the lattice's part, above all where the spins are disordered.", "The strongest bonds set the cubic forces' share, which says little of a loosely held atom.", "The carriers' medians are weighted by the heat that each mode carries, and that of the free path needn't be the product of the other two. These medians follow whichever modes still carry the heat, so more scattering can raise them.", "Branches are counted from the lowest at each wavevector.", "The phonons' mesh has 605 wavevectors, and a listed mode's share of the heat is that of all its equivalent wavevectors together. The modes nearest Γ also stand for the longer waves that the mesh misses, so their shares, and those of the lowest frequencies, depend on the mesh.", "Tunnelling between branches is in the conductivity, and is left out of the shares of the heat and of the medians.", "An element's sites are numbered in the order in which the structure lists them.", "The heat capacity and the diffusivity too are the vibrations' alone.", "The supercells' electrons are smeared by 0.2 eV, which weakens any anomaly that comes from the Fermi surface.", "Wavevectors q are in the reciprocal axes of the conventional cell.", "The remaining notes are on the crystal's structure and ground state.", "r²SCAN+U can choose the wrong magnetic order, or give one to a crystal that really has none."], "caution": "Some of these results are doubtful; see the notes after them.", "values": {"conductivity_W_per_m_K": 4.6, "conductivity_by_axis_W_per_m_K": {"a": 5.5, "b": 5.5, "c": 3.0}, "isotopically_pure_conductivity_W_per_m_K": 4.6, "conductivity_in_100_nm_grains_W_per_m_K": 3.8, "conductivity_by_axis_within_one_100_nm_grain_W_per_m_K": {"a": 4.7, "b": 4.7, "c": 2.1}, "frequency_below_which_heat_is_carried_in_100_nm_grains_cm-1": {"50%": 120, "90%": 460}, "percent_of_heat_by_the_lowest_three_branches_in_100_nm_grains": 37, "lattice_thermal_diffusivity_mm2_per_s": 1.6, "isochoric_heat_capacity_MJ_per_m3_K": 2.81, "heat_carriers": {"median_free_path_nm": 7.8, "median_speed_km_per_s": 3.2, "median_lifetime_ps": 3.1, "percent_of_heat_capacity_that_carries_half_the_heat": 2.0}, "frequency_below_which_heat_is_carried_cm-1": {"50%": 91, "90%": 416}, "percent_of_heat_by_frequency_cm-1": {"0 to 50": 26, "50 to 100": 27, "100 to 150": 11, "150 to 200": 7, "200 to 250": 6, "250 to 300": 4, "300 to 350": 3, "350 to 400": 4, "400 to 450": 2, "450 to 500": 5, "over 500": 4}, "percent_of_heat_by_branch": {"1": 16, "2": 20, "3": 12, "4": 5, "5": 4, "6": 1, "7 to 42": 41}, "modes_that_carry_the_most_heat": [{"branch": 2, "at": "q = (1/11, 0, 1/5)", "equivalent_wavevectors": 8, "frequency_cm-1": 40, "speed_km_per_s": 4.0, "lifetime_ps": 20, "percent_of_heat": 4.1}, {"branch": 2, "at": "q = (1/11, 0, 0)", "equivalent_wavevectors": 4, "frequency_cm-1": 36, "speed_km_per_s": 4.4, "lifetime_ps": 24, "percent_of_heat": 3.8}, {"branch": 3, "at": "q = (1/11, 0, 0)", "equivalent_wavevectors": 4, "frequency_cm-1": 56, "speed_km_per_s": 6.7, "lifetime_ps": 9.9, "percent_of_heat": 3.7}, {"branch": 3, "at": "q = (0, 0, 1/5)", "equivalent_wavevectors": 2, "frequency_cm-1": 34, "speed_km_per_s": 5.6, "lifetime_ps": 31, "percent_of_heat": 2.6}, {"branch": 2, "at": "q = (0, 0, 1/5)", "equivalent_wavevectors": 2, "frequency_cm-1": 19, "speed_km_per_s": 3.3, "lifetime_ps": 86, "percent_of_heat": 2.5}, {"branch": 1, "at": "q = (0, 0, 1/5)", "equivalent_wavevectors": 2, "frequency_cm-1": 19, "speed_km_per_s": 3.3, "lifetime_ps": 86, "percent_of_heat": 2.5}, {"branch": 1, "at": "q = (1/11, 0, 0)", "equivalent_wavevectors": 4, "frequency_cm-1": 26, "speed_km_per_s": 3.2, "lifetime_ps": 28, "percent_of_heat": 2.4}, {"branch": 1, "at": "q = (1/11, 0, 1/5)", "equivalent_wavevectors": 8, "frequency_cm-1": 35, "speed_km_per_s": 3.2, "lifetime_ps": 17, "percent_of_heat": 2.3}], "heat_capacity_weighted_anharmonic_linewidth_percent_of_frequency": 3.8, "cubic_forces_at_classical_thermal_displacements_percent_of_harmonic": 17, "four_phonon_percent_of_heat_carrying_phonons_scattering": 7, "tunnelling_percent_of_conductivity": 14}, "structure": {"cell": {"a": 3.859, "c": 11.488}, "sites": [["Sr", "2g", 0, 0, 0.3439], ["Y", "1a", 0, 0, 0], ["Mn", "1d", 0.5, 0.5, 0.5], ["Mn", "2h", 0.5, 0.5, 0.158], ["O", "2e", 0, 0.5, 0.5], ["O", "2h", 0.5, 0.5, 0.3298], ["O", "4i", 0, 0.5, 0.1223]], "relaxed_in": "r²SCAN+U (U = 1.7 eV on Mn)", "starting_structure": "a guess, made by putting other elements into a known structure and scaling its cell"}, "ground_state": {"method": "r²SCAN+U", "program": "dft", "energy_above_hull_meV_per_atom": 16, "magnetic_order": "antiferromagnetic", "kind_of_order_is_decided_in_this_method": false}, "notes_on_the_results": {"notes": ["In r²SCAN+U the crystal has no gap, or one of under 0.1 eV. Heat that electrons carry, which is most of a good metal's, is left out, and so is their scattering of phonons. In our test, InAs, InSb and black phosphorus, whose calculated gaps are under 0.1 eV, came within 13% of their measured conductivities. Cu, TiC and θ-TaN came within 15% of the lattice's part in published calculations that have that scattering, but W was 4 times as high. Al was about 2 to 3.5 times as high as published even without it. TiN, HfN, TaC and NbC, which were checked for their high values, were 4 to 9 times as high as published lattice parts.", "The conductivity would be 7% higher without four-phonon scattering, and 2% lower in the relaxation-time approximation.", "Our own correction for the longest sound waves, which phono3py's mesh samples poorly, gives 10% of the conductivity.", "The grains' walls are taken to scatter every phonon. The conductivity in grains includes 0.64 W/(m K) of tunnelling, which was calculated again with the walls' scattering added to the modes' widths. The values by axis within one grain include tunnelling.", "Tunnelling isn't calculated again for the mean values without four-phonon scattering and with one isotope of each element, but is held at 0.64 W/(m K).", "By the fitted force constants, the lowest optical mode at Γ is 76 cm⁻¹, moving the atoms mostly perpendicular to c, with 34% of its kinetic energy on Sr, 26% on Y, 21% on Mn (14% on Mn2) and 18% on O (12% on O3); and the lowest mode of the waves that double the cell, at Z, is 44 cm⁻¹, moving the atoms mostly perpendicular to c, with 60% of its kinetic energy on Sr, 21% on Mn (17% on Mn1) and 19% on O. A mode can be low because its atoms are heavy, so these shares needn't show which atom is held most loosely.", "A separate calculation of its harmonic spectrum, by frozen waves, found no imaginary mode at its own wavevectors.", "The remaining notes are on the crystal's structure and ground state.", "The Mn ions lie on a symmetry axis and, by a rough count from the net moment, may have their d level partly filled, and no run started from a Jahn–Teller distortion that alternates from ion to ion. So r²SCAN+U could have missed a gap that needs such a distortion, or an order of the orbitals or charges.", "The crystal comes out as a metal with its U, which suits insulators: a U favours moments, and an order of charges or orbitals that would open a gap can be missed."]}, "run_times": {"this_property": ["Drawing of randomly displaced supercells: 3 s on 4 vCPUs (AMD EPYC).", "r²SCAN+U single point, 42 runs (spin-polarised): from 2.5 min (140 atoms, 10 k-points) to 11 min (140 atoms, 28 k-points) on 16 vCPUs (AMD EPYC), summing to 3.8 h.", "phono3py and FourPhonon, phonon Boltzmann transport with three-phonon scattering and randomly sampled four-phonon processes, after a fit of force constants to given forces (14 atoms, 605 three-phonon q-points): 3.8 min on 16 vCPUs (AMD EPYC).", "Together these used 62 vCPU-hours."]}}